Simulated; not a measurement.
{"formula": "Rb2NbF6", "space_group": "P-3m1", "property": "phonon spectrum", "method": {"name": "harmonic phonons by finite displacements in r²SCAN", "program": "The DFT code for the forces and phonopy 4.13 for the interpolation, with our own scripts for the force constants and sums", "known_error": "In our tests of r²SCAN on magnetic insulators, mostly with a U, the highest optical frequency at Γ, without any longitudinal shift, was typically 1% from the measured one and at worst 35% (17 crystals), and the entropy, which lacks the spins' part, up to 22% too low (4)."}, "notes": ["The force constants are from frozen waves at 4 distinct wavevectors, on a superlattice that is at least 9 Å across.", "The LO–TO splitting is from Born charges and ε∞ found by perturbation theory with PBEsol+U, on the crystal as relaxed in PBEsol+U, with a U of 3.5 eV on Nb, so the longitudinal modes and the highest frequency are less sure than the rest.", "The optical frequencies at Γ are without the shift of the longitudinal modes.", "On a superlattice under 10 Å across the displacements may be off by 5% or more, since it has few of the long waves on which they rest.", "The sums over the modes are given whether or not the crystal survives to each temperature, and leave out anharmonicity, thermal expansion and the spins' part.", "An instability between the calculated wavevectors could be missed, as could a weak one to a uniform strain.", "The Debye temperature is that of a Debye spectrum with the same mean frequency, and can lie far from the usual one, which rests on the sound waves.", "The dispersion's lines are in the reciprocal axes of the conventional cell, and run from Γ up to the wave that doubles the primitive cell. A point with * is interpolated, which is least sure for the lowest branches, and can make a real mode imaginary. At ζ = 0 the longitudinal modes have their shift for that direction. On a superlattice under 10 Å across, a low mode with * can be off by half or more, as one was in our test of HfVGe.", "The remaining notes are on the crystal's structure and ground state.", "r²SCAN can choose the wrong magnetic order, or give one to a crystal that really has none."], "caution": "The crystal's structure or ground state is in some doubt; see the notes after the results.", "structure": {"cell": {"a": 6.148, "c": 4.616}, "sites": [["Rb", "2d", "1/3", "2/3", 0.297], ["Nb", "1a", 0, 0, 0], ["F", "6i", 0.1605, 0.8395, 0.7807]], "relaxed_in": "r²SCAN", "starting_structure": "a measured one from the Crystallography Open Database"}, "values": {"has_imaginary_modes": false, "highest_frequency_cm-1": 601, "optical_frequencies_at_gamma_cm-1": [39, 80, 83, 83, 87, 87, 89, 89, 95, 149, 149, 177, 192, 240, 240, 241, 260, 260, 337, 337, 486, 520, 520, 588], "highest_longitudinal_frequency_at_gamma_cm-1": 601, "frequencies_at_zone_boundary_cm-1": {"M": [45, 56, 57, 64, 67, 71, 83, 89, 94, 94, 99, 110, 146, 155, 185, 190, 229, 239, 247, 263, 273, 326, 393, 462, 523, 585, 597], "L": [53, 58, 69, 70, 71, 72, 85, 87, 94, 97, 99, 100, 108, 118, 180, 209, 216, 233, 255, 264, 283, 358, 411, 496, 511, 537, 582], "A": [61, 61, 70, 70, 70, 79, 79, 80, 80, 81, 92, 101, 116, 116, 168, 226, 228, 247, 247, 262, 262, 362, 362, 511, 511, 546, 586]}, "dispersion_cm-1": {"(ζ, 0, 0)": {"ζ = 0": [0, 0, 0, 39, 80, 83, 83, 87, 87, 89, 95, 133, 149, 153, 177, 192, 240, 240, 241, 260, 272, 337, 337, 486, 520, 588, 601], "ζ = 1/4*": [28, 32, 51, 54, 75, 76, 78, 87, 89, 92, 101, 123, 147, 154, 183, 188, 236, 240, 244, 261, 273, 332, 362, 477, 522, 586, 599], "ζ = 1/2": [45, 56, 57, 64, 67, 71, 83, 89, 94, 94, 99, 110, 146, 155, 185, 190, 229, 239, 247, 263, 273, 326, 393, 462, 523, 585, 597]}, "(ζ, ζ, 0)": {"ζ = 0": [0, 0, 0, 39, 80, 83, 83, 87, 87, 89, 95, 133, 149, 153, 177, 192, 240, 240, 241, 260, 272, 337, 337, 486, 520, 588, 601], "ζ = 1/3*": [55, 59, 60, 60, 71, 71, 76, 88, 88, 102, 104, 104, 151, 151, 183, 193, 236, 236, 239, 269, 269, 358, 358, 459, 565, 565, 585], "ζ = 1/2": [45, 56, 57, 64, 67, 71, 83, 89, 94, 94, 99, 110, 146, 155, 185, 190, 229, 239, 247, 263, 273, 326, 393, 462, 523, 585, 597]}, "(0, 0, ζ)": {"ζ = 0": [0, 0, 0, 39, 80, 83, 83, 87, 87, 89, 89, 117, 149, 149, 177, 223, 240, 240, 241, 260, 260, 337, 337, 520, 520, 556, 588], "ζ = 1/4*": [37, 37, 55, 56, 73, 73, 81, 81, 82, 92, 92, 114, 133, 133, 173, 223, 237, 244, 244, 262, 262, 349, 349, 516, 516, 551, 587], "ζ = 1/2": [61, 61, 70, 70, 70, 79, 79, 80, 80, 81, 92, 101, 116, 116, 168, 226, 228, 247, 247, 262, 262, 362, 362, 511, 511, 546, 586]}}, "density_of_states": {"bin_width_cm-1": 40, "percent_of_modes": [1, 23, 22, 6, 5, 9, 11, 0, 3, 4, 0, 1, 4, 4, 5]}, "mean_frequency_cm-1": 212, "mean_frequency_by_element_cm-1": {"Rb": 79, "Nb": 243, "F": 251}, "debye_temperature_of_the_mean_frequency_K": 406, "widest_gap_cm-1": 48, "branch_groups": [{"branches": 14, "range_cm-1": [0, 155], "kinetic_energy_percent": {"F": 46, "Rb": 43, "Nb": 11}}, {"branches": 7, "range_cm-1": [168, 283], "kinetic_energy_percent": {"F": 91}}, {"branches": 2, "range_cm-1": [326, 411], "kinetic_energy_percent": {"F": 99}}, {"branches": 4, "range_cm-1": [459, 601], "kinetic_energy_percent": {"F": 78, "Nb": 22}}], "zero_point_energy_meV_per_atom": 39.3, "vibrational_free_energy_meV_per_atom": {"50 K": 38, "100 K": 34, "200 K": 14, "298 K": -16, "600 K": -149, "1000 K": -383}, "vibrational_entropy_J_per_K_mol_atoms": {"50 K": 5.1, "100 K": 13.0, "200 K": 25.0, "298 K": 33.4, "600 K": 49.7, "1000 K": 62.2}, "isochoric_heat_capacity_J_per_K_mol_atoms": {"50 K": 8.5, "100 K": 14.5, "200 K": 19.9, "298 K": 22.2, "600 K": 24.1, "1000 K": 24.6}, "isochoric_specific_heat_at_298_K_J_per_g_K": 0.528, "mean_on_site_force_constant_N_per_m": {"Rb": 35, "Nb": 532, "F": 100}, "rms_displacement_along_one_axis_at_298_K_Å": {"Rb": 0.138, "Nb": 0.109, "F": 0.165}, "rms_displacement_along_one_axis_at_0_K_Å": {"Rb": 0.053, "Nb": 0.041, "F": 0.076}, "rms_displacement_by_axis_at_298_K_Å": {"Rb": {"c": 0.134, "perpendicular to c": 0.14}, "Nb": {"c": 0.116, "perpendicular to c": 0.105}, "F": {"c": 0.155, "perpendicular to c": 0.169}}}, "ground_state": {"method": "r²SCAN", "program": "dft", "energy_above_hull_meV_per_atom": 0, "magnetic_order": "antiferromagnetic"}, "notes_on_the_results": {"notes": ["The zone's boundary is listed only where a wave doubles the cell. The softest mode there has 34% of its kinetic energy on F, 34% on Rb and 32% on Nb, and moves the atoms mostly perpendicular to c.", "The forces are those of its calculated antiferromagnetic order at 0 K.", "The remaining notes are on the crystal's structure and ground state.", "Learned potentials relaxed some other structures of this formula and put them higher, and DFT didn't calculate them, so one may still be lower.", "Without a U, the gap in r²SCAN of a compound with moments on an open d shell can be several times too narrow."]}, "run_times": {"this_property": ["r²SCAN single point, 32 runs (spin-polarised): from 13 s (18 atoms, 240 k-points) to 1.9 min (36 atoms, 120 k-points) on 16 vCPUs, summing to 39 min.", "PBEsol+U single point, 5 runs (18 atoms, spin-polarised): from 8 s (18 k-points, light settings) to 17 s (144 k-points) on 4 vCPUs (AMD EPYC), summing to 52 s.", "PBEsol+U search for the lowest filling of the orbitals, 2 runs (18 atoms, 9 k-points, spin-polarised, light settings): 4 to 22 s each on 4 vCPUs (AMD EPYC).", "PBEsol+U relaxation (18 atoms, 36 k-points, spin-polarised, 5 steps): 16 s on 4 vCPUs (AMD EPYC).", "PBEsol+U single point with band energies, 2 runs (18 atoms, 144 k-points, spin-polarised): 13 s (bands at 47 k-points) and 14 s (bands at 48 k-points) on 16 vCPUs (AMD EPYC).", "PBEsol+U DFPT permittivity and Born charges with their ground state (18 atoms, 75 k-points, 144-point k-mesh for the field's response in a reduced basis, spin-polarised): 2.2 min on 16 vCPUs (AMD EPYC).", "phonopy, phonon spectrum and thermal properties from given force constants (9 atoms): 3 s on 4 vCPUs (Intel Xeon).", "phonopy, phonon density of states from given force constants (9 atoms): 2 s on 4 vCPUs (Intel Xeon).", "phonopy, phonon dispersion from given force constants (9 atoms): 1 s on 4 vCPUs (Intel Xeon).", "Together these used 11 vCPU-hours."]}}